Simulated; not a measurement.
{"material": "amorphous Pb₂₉Zn₁₇La₁₀Te₄₄ oxide", "family": "optical oxide films and glasses", "design": {"base": "Te", "second": "Zn", "second_percent": 17, "third": "La", "third_percent": 10, "fourth": "Pb", "fourth_percent": 29}, "nominal_atomic_percent": {"La": 4.02, "O": 59.84, "Pb": 11.65, "Te": 17.67, "Zn": 6.83}, "method": "One cell of this glass, which learned potentials quenched from the melt and DFT then relaxed. One cell's values scatter about the glass's. Springs kept the hot anions from pairing. So fast a quench leaves more disorder than a real glass has, and the composition may really crystallise or unmix. VASP then calculated the cells in r²SCAN+rVV10 at one k-point, without spin. A cell counts as relaxed if no force is over 0.15 eV/Å. A learned potential proposes how the ions follow a strain or a field, and directions in which it slides are pinned. That can leave one cell's modulus a fifth too high. The moduli are Voigt's averages, an upper bound. Neighbours are counted within 1.32 times the cation's usual distance to its three nearest anions, and their means are over the cations. The mean bond length averages each kind of bond's median. The formation energy is from the elements' crystals and molecules, whose runs had their own cutoff and k-meshes, with no correction. The electrons' responses are plain r²SCAN's. The spectrum is of independent electrons on a finer mesh, with the empty bands raised by HSE06's shift. Tauc's line is fitted where α is 30,000 to 200,000 per cm, and no gap is given where it ends well below the cells' lowest transitions. The index is at 633 nm, from ε∞ in a finite field, with that spectrum's dispersion.", "check_against_measurements": {"summary": "Against measurements on dense films and bulk glasses of oxides and oxynitrides, this method's mean error, and its root-mean-square error in a change, were: density 1% low and 5% (45 cases); Young's modulus 18% low and 21% (29 cases); index 1% high and 3% (34 cases); dielectric constant κ 3% low and 37% (76 cases); Tauc gap 13% low and 23% (31 cases, and 1 with no value). Over amorphous materials of all sorts, they were 1% high and 2% for 50 bond lengths, and 1% high and 13% for 53 coordination numbers. No formation energy or thermal conductivity was compared.", "properties": {"density": {"bar": "met", "least_change_taken_as_resolved": "12%"}, "Young's modulus": {"bar": "missed, with an error in a change of 21% (23% among films), against a bar of 11% and 64% for predicting no change", "least_change_taken_as_resolved": "26%"}, "refractive index": {"bar": "missed, with an error in a change of 4.1% among films, against a bar of 3.5% and 19% for predicting no change", "least_change_taken_as_resolved": "7%"}, "dielectric constant κ": {"bar": "missed, with an error in a change of 37% (45% among films), against a bar of 15% and 90% for predicting no change", "least_change_taken_as_resolved": "57%"}, "Tauc gap": {"bar": "missed, with an error in a change of 23%, against a bar of 9% and 39% for predicting no change", "least_change_taken_as_resolved": "26%"}, "mean bond length": {"bar": "missed, with an error in a change of 2.7% among films, against a bar of 2% and 22% for predicting no change", "least_change_taken_as_resolved": "4%"}, "mean coordination number": {"bar": "missed, with an error in a change of 13% (15% among films), against a bar of 10% and 69% for predicting no change", "least_change_taken_as_resolved": "17%"}}}, "atoms_in_the_cell": {"La": 4, "O": 61, "Pb": 12, "Te": 18, "Zn": 7}, "density_g_per_cm3": 6.521, "youngs_modulus_gpa": 40.315, "mean_coordination": 4.61, "mean_bond_length_angstrom": 2.236, "formation_energy_ev_per_atom": -1.52, "static_dielectric_constant": 20.344, "refractive_index": 2.18, "tauc_gap_ev": 3.241, "bulk_modulus_gpa": 38.469, "shear_modulus_gpa": 15.209, "electronic_dielectric_constant": 4.463, "hse06_gap_between_levels_at_gamma_ev": 2.945, "failures": [], "structure_from_the_learned_potential": {"cubic_cell_side_angstrom": 12.075, "positions_angstrom": {"La": [[7.868, 11.735, 6.406], [8.25, 4.339, 11.402], [11.192, 8.527, 0.039], [2.857, 4.742, 4.44]], "O": [[1.65, 0.093, 3.476], [7.226, 0.313, 8.675], [12.025, 8.341, 2.616], [2.934, 3.288, 11.456], [4.247, 7.863, 11.171], [6.828, 9.141, 0.42], [8.924, 7.754, 1.36], [7.681, 5.319, 1.625], [7.373, 3.865, 6.052], [8.749, 7.376, 9.033], [4.025, 5.135, 9.387], [4.392, 10.038, 3.315], [4.476, 1.142, 10.116], [7.104, 5.046, 9.392], [2.037, 0.125, 0.149], [11.884, 1.377, 1.29], [11.954, 6.346, 0.949], [3.563, 0.114, 6.031], [9.373, 1.723, 6.23], [1.496, 9.792, 4.748], [8.488, 9.176, 6.231], [5.121, 5.438, 3.998], [11.887, 2.459, 10.401], [3.706, 8.864, 6.2], [11.926, 10.647, 1.131], [2.762, 4.864, 6.852], [4.221, 2.561, 4.391], [6.053, 1.158, 6.093], [11.394, 1.542, 4.05], [11.707, 2.806, 7.672], [5.931, 7.423, 8.875], [6.9, 9.953, 9.878], [0.303, 11.98, 6.54], [6.441, 11.875, 1.536], [5.012, 5.118, 0.003], [2.407, 7.16, 4.554], [1.013, 5.145, 9.844], [1.725, 0.477, 8.987], [1.005, 10.218, 10.268], [9.453, 9.677, 10.86], [7.797, 11.864, 3.984], [5.898, 10.313, 5.749], [11.705, 7.588, 9.949], [6.796, 2.548, 11.206], [3.69, 10.29, 10.773], [7.235, 6.756, 11.473], [8.282, 6.504, 5.049], [0.55, 5.385, 3.451], [1.735, 8.586, 0.171], [7.042, 2.177, 2.918], [9.315, 3.199, 9.314], [7.072, 9.106, 3.422], [5.439, 5.581, 6.94], [9.211, 10.828, 8.359], [1.49, 2.47, 5.111], [1.947, 10.094, 7.617], [9.888, 3.671, 1.154], [10.852, 8.19, 5.394], [3.032, 4.573, 1.932], [10.489, 5.285, 10.959], [9.337, 3.575, 4.016]], "Pb": [[4.951, 1.76, 0.073], [9.83, 5.456, 2.644], [2.482, 10.391, 1.886], [11.953, 3.874, 0.253], [5.714, 4.11, 2.328], [2.094, 3.202, 9.168], [11.493, 10.072, 3.914], [4.433, 10.58, 7.547], [6.206, 2.332, 9.05], [8.153, 10.388, 1.767], [9.452, 1.812, 2.526], [10.22, 8.819, 7.962]], "Te": [[10.673, 1.977, 9.027], [2.527, 8.73, 10.547], [11.397, 5.815, 9.396], [7.311, 6.383, 8.096], [9.211, 3.591, 5.913], [1.092, 6.805, 2.348], [9.041, 8.204, 4.702], [0.14, 0.058, 12.059], [0.601, 11.138, 8.439], [3.836, 6.105, 7.796], [6.196, 0.541, 3.28], [7.088, 7.255, 1.262], [4.328, 1.872, 6.117], [3.123, 5.023, 0.09], [1.028, 1.889, 3.321], [1.911, 8.343, 5.934], [5.424, 8.988, 4.444], [8.272, 11.279, 9.959]], "Zn": [[1.839, 11.674, 5.416], [11.823, 1.712, 6.046], [2.971, 0.011, 10.422], [5.43, 9.47, 11.213], [8.013, 8.364, 10.606], [5.392, 6.326, 10.517], [6.528, 5.399, 5.219]]}}, "structure_relaxed_by_dft": {"cubic_cell_side_angstrom": 11.992, "positions_angstrom": {"La": [[8.002, 11.677, 6.158], [8.156, 4.272, 11.426], [11.21, 8.457, 11.725], [2.72, 4.761, 4.419]], "O": [[1.967, 0.234, 3.54], [7.113, 0.193, 8.442], [11.554, 8.109, 3.394], [2.819, 3.3, 11.387], [4.257, 7.751, 11.038], [6.715, 9.15, 0.47], [8.829, 7.715, 1.323], [7.533, 5.319, 1.659], [7.445, 3.993, 5.473], [8.694, 7.237, 8.883], [3.902, 5.112, 9.317], [4.771, 10.409, 3.381], [4.395, 1.198, 9.98], [6.952, 4.978, 9.457], [2.133, 11.956, 0.25], [11.972, 1.304, 1.349], [11.668, 6.531, 1.123], [3.681, 0.234, 6.164], [9.38, 1.795, 6.165], [1.577, 9.882, 4.668], [9.317, 9.554, 5.397], [4.914, 5.523, 3.942], [11.282, 2.249, 10.604], [3.739, 8.89, 6.154], [11.859, 10.454, 1.249], [2.65, 4.872, 6.841], [4.109, 2.626, 4.383], [6.185, 1.221, 5.728], [11.428, 1.182, 4.058], [11.569, 2.775, 7.804], [5.918, 7.233, 8.612], [6.81, 9.787, 9.746], [0.328, 11.932, 6.566], [6.499, 11.935, 1.347], [4.928, 5.03, 0.011], [2.361, 7.197, 4.554], [0.867, 4.847, 9.85], [1.531, 0.482, 9.149], [0.902, 9.965, 10.188], [9.392, 9.547, 10.654], [7.722, 11.832, 3.786], [6.161, 10.107, 5.813], [11.657, 7.352, 9.612], [6.769, 2.466, 11.131], [3.662, 10.157, 10.536], [7.145, 6.738, 11.406], [7.163, 7.357, 5.488], [0.512, 5.394, 3.456], [1.726, 8.334, 0.06], [7.169, 2.292, 2.765], [9.013, 3.132, 9.15], [7.236, 9.062, 3.393], [5.365, 5.182, 6.927], [9.025, 10.515, 8.104], [1.353, 2.549, 5.147], [1.991, 10.147, 7.608], [9.818, 3.664, 1.137], [9.783, 6.945, 6.127], [2.905, 4.651, 1.901], [10.337, 5.265, 10.839], [9.787, 3.513, 4.018]], "Pb": [[4.86, 1.784, 0.048], [9.802, 5.493, 2.552], [2.753, 10.373, 2.282], [11.879, 3.806, 0.204], [5.585, 4.123, 2.358], [2.255, 3.157, 9.036], [11.332, 10.365, 3.749], [4.622, 10.495, 7.6], [6.288, 2.328, 8.963], [8.166, 10.374, 1.662], [9.454, 1.797, 2.472], [10.295, 8.56, 7.754]], "Te": [[10.392, 1.895, 8.998], [2.537, 8.567, 10.394], [11.25, 5.556, 9.228], [7.332, 6.132, 8.02], [9.24, 3.668, 5.806], [0.859, 6.995, 2.564], [8.871, 7.82, 4.733], [0.253, 11.934, 0.089], [0.545, 11.046, 8.422], [3.869, 6.042, 7.688], [6.197, 0.696, 3.075], [7.002, 7.26, 1.265], [4.516, 1.955, 6.066], [3.041, 5.05, 0.074], [1.034, 1.887, 3.368], [1.943, 8.448, 5.893], [5.581, 9.003, 4.38], [8.193, 11.088, 9.697]], "Zn": [[1.953, 11.705, 5.534], [11.698, 1.73, 6.091], [2.97, 11.973, 10.371], [5.381, 9.394, 11.126], [7.968, 8.217, 10.442], [5.389, 6.2, 10.408], [6.294, 5.555, 5.195]]}}, "run_times": ["melt and quench on the learned potential PET-MAD-S 1.6 (with VASP's single points, to correct its pressure), 6 runs (100 to 102 atoms): 9,686 to 11,085 s each on 4 vCPUs (AMD EPYC).", "r²SCAN+rVV10 relaxation in VASP, 6 runs (100 to 102 atoms): 1,116 to 7,314 s each on 16 vCPUs (AMD EPYC, Intel Xeon).", "r²SCAN response to a field in VASP, with no result: 11,884 s on 16 vCPUs (AMD EPYC).", "r²SCAN+rVV10 elastic constants in VASP, 6 runs (100 to 102 atoms): 2,637 to 4,667 s each on 16 vCPUs (AMD EPYC, Intel Xeon).", "HSE06 levels in VASP, 4 runs (100 to 102 atoms): 367 to 659 s each on 16 vCPUs (AMD EPYC, Intel Xeon).", "r²SCAN optical spectrum in VASP, 4 runs (100 to 102 atoms): 1,505 to 1,988 s each on 16 vCPUs (AMD EPYC, Intel Xeon).", "r²SCAN response to a field in VASP, 3 runs (100 to 102 atoms): 2,892 to 5,524 s each on 16 vCPUs (AMD EPYC).", "r²SCAN response to a field in VASP (again, by damped steps, as the Born charges had missed their sum rule), 2 runs (100 to 102 atoms): 2,295 to 5,733 s each on 16 vCPUs (AMD EPYC, Intel Xeon).", "r²SCAN+rVV10 force constants in VASP, 3 runs (100 to 102 atoms): 1,653 to 2,044 s each on 16 vCPUs (AMD EPYC, Intel Xeon)."]}